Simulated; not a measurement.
{"formula": "RbCu2VS4", "space_group": "Ama2", "property": "relaxed structure and ground state", "method": {"name": "B3LYP", "program": "dft", "in_general": "The crystal is relaxed with density functional theory in a plane-wave PAW code, using B3LYP, a hybrid functional that was fitted to molecules, with a fifth of exact exchange, with spin. DFT starts from a learned potential's guess (PET-MAD or PET-OMat) where that lies near the starting structure, and from the starting structure too where the guess goes far. A few collinear magnetic orders are tried wherever a moment survives, and the relaxation keeps the starting symmetry unless such an order lowers it. All this is at 0 K, for perfectly ordered crystals, without zero-point energy, spin–orbit coupling, a Hubbard U or long-range dispersion forces. Here r²SCAN relaxes each crystal first and searches its magnetic orders. B3LYP then relaxes it again on a coarser k-mesh, and its energy is corrected to the usual mesh by the change that r²SCAN shows between the two. In HSE06, where we tested it, that leaves an error of about 2 meV per atom in an insulator, and up to 20 in a metal. Where both functionals give a crystal no moments and a gap of over 0.15 eV, and r²SCAN shows that the coarser mesh displaces its structure, that is corrected in the same way."}, "structure": {"cell": {"a": 7.734, "b": 18.955, "c": 5.54}, "sites": [["Rb", "4b", 0.25, 0.1827, 0], ["Cu", "4a", 0, 0, 0.2536], ["Cu", "4b", 0.25, 0.3963, 0.2386], ["V", "4b", 0.25, 0.3948, 0.739], ["S", "4b", 0.25, 0.3025, 0.5125], ["S", "4b", 0.25, 0.4911, 0.5131], ["S", "8c", 0.0192, 0.3937, 0.9648]], "relaxed_in": "B3LYP", "starting_structure": "a measured one from the Crystallography Open Database", "before_relaxation": {"space_group": "Ama2", "cell": {"a": 7.382, "b": 18.187, "c": 5.413}, "sites": [["Rb", "4b", 0.25, 0.1822, 0], ["Cu", "4a", 0, 0, 0.2703], ["Cu", "4b", 0.25, 0.3943, 0.2479], ["V", "4b", 0.25, 0.3911, 0.7486], ["S", "4b", 0.25, 0.296, 0.5118], ["S", "4b", 0.25, 0.4924, 0.5159], ["S", "8c", 0.0076, 0.3908, 0.9807]]}}, "values": {"volume_Å3_per_atom": 25.38, "density_g_per_cm3": 3.2, "band_gap_eV": 2.52, "least_direct_gap_eV": 2.6, "magnetic_order": "none"}, "measured": ["Measured at an unlisted temperature: a = 7.382 Å, b = 18.187 Å and c = 5.413 Å (Tillinski et al., Acta Crystallographica C, 2001; COD 2011900). The relaxed volume is 11.8% larger. In the measured cell, the relaxed fractional coordinates put every atom within 0.13 Å of its measured place."], "notes_on_the_results": {"notes": ["Relaxed RbCu₂VS₄: space group Ama2, 16 atoms in the primitive cell, 25.38 Å³ per atom, 3.20 g/cm³", "Neighbours: Rb has 9 S at 3.53 to 3.90 Å [2 more S at 4.38 Å]. Cu1 and Cu2 have 4 S at 2.34 to 2.35 Å and 2 V at 2.77 to 2.78 Å [CuS₄ tetrahedron, angles 99 to 120°]. V has 4 S (1 at 2.15, 2 at 2.18 and 1 at 2.21 Å) and 4 Cu (2 at 2.77 and 2 at 2.78 Å) [VS₄ tetrahedron]. S1 has 1 V at 2.15 Å, 1 Cu at 2.34 Å (V–S–Cu 76°) and 4 Rb (1 at 3.53, 1 at 3.64 and 2 at 3.88 Å). S2 has 1 V at 2.21 Å, 3 Cu at 2.35 Å and 1 Rb at 3.63 Å. S3 has 1 V at 2.18 Å, 2 Cu at 2.34 Å and 2 Rb at 3.61 and 3.90 Å. The shortest Cu–Cu distance is 3.85 Å.", "Formation energy: −1.021 eV per atom, from bcc Rb (space group Im-3m), fcc Cu (space group Fm-3m), bcc V (space group Im-3m) and orthorhombic S₈ (space group Fddd).", "Magnetism: no moments.", "r²SCAN had relaxed the crystal to 22.95 Å³ per atom.", "Band gap (B3LYP): 2.52 eV, indirect, from the zone-boundary point k = (0, 0.5, 0.5) to Γ. The least direct gap is 2.60 eV, at the zone-boundary point k = (0, 0.5, 0.5). On this structure r²SCAN's gap is 1.26 eV, and its least direct gap is 1.36 eV. Here k is in the reciprocal axes of the conventional cell."]}, "run_times": {"this_calculation": ["r²SCAN single point, 3 runs (16 atoms): from 17 s (36 k-points) to 45 s (135 k-points) on 4 vCPUs (Intel Xeon), summing to 97 s.", "r²SCAN single point (16 atoms, 160 k-points): 10 s on 16 vCPUs (AMD EPYC).", "r²SCAN relaxation (16 atoms, 36 k-points, 5 steps): 8 s on 16 vCPUs (AMD EPYC).", "B3LYP relaxation (16 atoms, 36 k-points, 5 steps): 3.2 min on 16 vCPUs (Intel Xeon).", "r²SCAN single point with band energies, 2 runs (16 atoms, 24 k-points): 15 s (bands at 32 k-points) and 16 s (bands at 49 k-points) on 16 vCPUs.", "r²SCAN single point with band energies (16 atoms, 24 k-points, bands at 6 k-points): 12 s on 4 vCPUs (Intel Xeon).", "B3LYP single point with band energies (16 atoms, 48 k-points, bands at 2 k-points): 63 s on 32 vCPUs (Intel Xeon).", "Together these used 1.8 vCPU-hours."]}}